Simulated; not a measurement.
{"property": "core-level binding energies and their shifts (XPS)", "surface": "bare Pt(111)", "species": "NF3 (nitrogen trifluoride), after a reaction on the surface. It is split into FN (bonded to the surface's Pt) and 2 × F (bonded to the surface's Pt). Within the adsorbate 2 F–N bonds opened.", "structure_from": "r²SCAN+rVV10 in our DFT code relaxed it, after a search with a learned potential. That search was for the whole adsorbate and met this product on the way, so other products may lie lower, and the barrier to it wasn't calculated. In that functional it lies at -1.80 eV from the clean slab and the free adsorbate.", "series": ["Core levels of the products of the adsorption of fluorinating gases on bare Pt(111), changing the gas", "Core levels of the products of the adsorption of the compounds MF3 on bare Pt(111), changing the central atom M", "Core levels of the products of the adsorption of NF3 on the close-packed faces of bare metals, changing the metal"], "slab": "The slab was cut from the bulk crystal, with 4 atomic layers. The lowest 2 are held at the bulk's places. Here its cell has 64 Pt, N and 3 F in all, on 1.07 nm², which makes 0.94 of the added species per nm².", "definition": "A binding energy is the energy that takes one electron out of that atom's core shell, with the other electrons relaxed and the nuclei held, as in the main line of an X-ray photoelectron spectrum (XPS). It counts from the Fermi level. For a shift from a gas, the clean face's work function is added. A shift is this line less the other, so that a positive one is a higher binding energy. Its initial-state part is the change in the depth of the shell's Kohn–Sham level without a hole, and its final-state part is the rest, which is negative where the hole is better screened. Satellites, multiplets and vibrations are left out.", "method": "Plane-wave PAW DFT in VASP 6.6.1, in r²SCAN, RPBE and PBEsol, all on that one structure, with a cutoff of 450 eV, real-space projectors, Gaussian smearing of 0.15 eV, a Γ-centred 3×3 mesh, and the Coulomb kernel cut off across the vacuum. The PAW files are Pt, N_GW and F. Each energy is the difference of two self-consistent total energies, with and without the hole (ΔSCF). The hole is spherical and has no spin, and the rest of the core is frozen. The runs have no spin. The electron goes to the Fermi level. Our own classical correction, for a charge and its mirror image with the calculated dipole, takes out the repulsion of the hole's periodic images. Charges are Bader's, from critic2, and count the hole's own. They're only a rough guide to a shift, since a hole makes its atom's basin swell, and the border between two atoms of one element moves easily. So a species' gain of Bader electrons overstates what the hole draws from the slab, most of all where its atom is bonded to the surface. A bond here is a distance within about 0.4 Å of the sum of two covalent radii.", "scale": "The calculation gives only differences, so each functional is made to match one measured line of each element, which no shift depends on: F 1s at 694.31 eV in HF gas (as given by Beach, 1985); N 1s at 405.52 eV in NH3 gas (as given by Jana and Herbert, 2023); Pt 4f7/2 at 71.07 eV from the Fermi level in platinum (as given by NIST Technical Note 1289).", "known_errors": "Our lab check was on faces of metals, clean and with atoms or small molecules. r²SCAN missed 19 measured shifts of the substrate's own top atoms by 0.07 eV on average, or 20% of their mean size (RPBE by 0.06 eV and PBEsol by 0.06 eV), and by 0.1 at most, and had the right sign in 15 of the 15 of 0.2 eV or more. It missed 34 binding energies by 0.20 eV on average, or 0.05% (RPBE by 0.26 eV and PBEsol by 0.27 eV), and by 0.7 at most. In a change of those from one species or surface to another it missed by 0.29 eV, or 23% of the changes' mean size. That met our own marks. It had no case like this one, with such a species on this sort of substrate, so these values' errors may be larger. On the molecules by which we chose the PAW files, r²SCAN's shifts differed on average from those of all-electron PySCF, whose whole core relaxes, by 0.03 eV for F (3%; 8 molecules; 0.01 eV in the final-state part alone), 0.04 eV for N (1%; 8 molecules; 0.02 eV in the final-state part alone) and 0.03 eV for Pt (2%; 3 molecules; 0.05 eV in the final-state part alone). In tests on Al, Cu or Ru, a line moved by 0.02 eV on average and 0.07 at most with the holes twice as far apart, at the same coverage (6 holes, in PBEsol); by 0.01 eV on average and 0.02 at most with a finer k-mesh (6 holes, in PBEsol); by 0.04 eV on average and 0.14 at most with a cutoff of 600 eV and exact projectors (6 holes, in r²SCAN). At the top of a tall species the holes' distance moved one by 0.11 eV. No thicker slab of a metal was tested. No shift of a surface species from a free molecule was checked against measurements, and such a one also has the error of the face's vacuum level. The lines are for this coverage, and include the field of the species in the other cells. In three PBEsol tests outside metals, a quarter of the coverage moved a line by 0.14 to 0.37 eV, or 14 to 27% of the species' change to the vacuum level. A line also depends on its structure: bonds 0.02 Å shorter moved one molecule's Hf 4f by 0.22 eV.", "substrate": {"about": "Its own lines are of a hole in a supercell of 64 atoms of the bulk crystal, at the slab's calculated lattice. The scales' crystals have lattices of their own, so even a pure metal's line can differ a little from the one that sets its scale.", "binding_energy_eV": {"Pt 4f7/2": {"r²SCAN": 71.06, "RPBE": 71.06, "PBEsol": 71.06}}, "clean_face's_work_function_eV": {"r²SCAN": 5.79, "RPBE": 5.53, "PBEsol": 5.84}, "work_function_with_the_species_in_r²SCAN_eV": 6.49}, "lines": [{"line": "F 1s", "atom": "F1", "which_is": "F, bonded to Pt of the surface", "atoms_like_it_with_itself": 2, "bond_lengths_ang": {"surface Pt": [1.95]}, "height_over_the_clean_face's_outermost_heavy_atom_ang": 2.0, "binding_energy_eV": {"r²SCAN": 681.33, "RPBE": 681.44, "PBEsol": 681.51}, "shifts": [{"from": "free NF3's F bonded to N", "eV": {"r²SCAN": -7.68, "RPBE": -7.62, "PBEsol": -7.42}, "initial-state_part_in_r²SCAN_eV": -3.44, "final-state_part_in_r²SCAN_eV": -4.24}], "in_r²SCAN": {"bader_charge_without_and_with_the_hole_e": [-0.55, 0.01], "species'_gain_of_bader_electrons_with_the_hole": 0.54, "correction_for_the_hole's_images_already_included_eV": -0.01}}, {"line": "N 1s", "atom": "N2", "which_is": "N in FN, bonded to F, and to Pt of the surface", "atoms_like_it_with_itself": 1, "bond_lengths_ang": {"F": [1.35], "surface Pt": [1.82]}, "height_over_the_clean_face's_outermost_heavy_atom_ang": 2.0, "binding_energy_eV": {"r²SCAN": 398.18, "RPBE": 398.24, "PBEsol": 398.5}, "shifts": [{"from": "free NF3's N bonded to 3 F", "eV": {"r²SCAN": -10.24, "RPBE": -10.11, "PBEsol": -9.8}, "initial-state_part_in_r²SCAN_eV": -3.4, "final-state_part_in_r²SCAN_eV": -6.84}], "in_r²SCAN": {"bader_charge_without_and_with_the_hole_e": [0.16, -0.2], "species'_gain_of_bader_electrons_with_the_hole": 1.19, "correction_for_the_hole's_images_already_included_eV": 0.0}}, {"line": "F 1s", "atom": "F3", "which_is": "F in FN, bonded to N", "atoms_like_it_with_itself": 1, "bond_lengths_ang": {"N": [1.35]}, "height_over_the_clean_face's_outermost_heavy_atom_ang": 2.7, "binding_energy_eV": {"r²SCAN": 684.77, "RPBE": 684.86, "PBEsol": 684.93}, "shifts": [{"from": "free NF3's F bonded to N", "eV": {"r²SCAN": -4.24, "RPBE": -4.2, "PBEsol": -4.0}, "initial-state_part_in_r²SCAN_eV": 0.09, "final-state_part_in_r²SCAN_eV": -4.33}], "in_r²SCAN": {"bader_charge_without_and_with_the_hole_e": [-0.29, 0.14], "species'_gain_of_bader_electrons_with_the_hole": 0.82, "correction_for_the_hole's_images_already_included_eV": -0.01}}, {"line": "Pt 4f7/2", "atom": "Pt4", "which_is": "surface Pt bonded to 9 Pt, and to F of the species", "atoms_like_it_with_itself": 2, "bond_lengths_ang": {"Pt": "2.73 to 2.85", "species F": [1.95]}, "height_over_the_clean_face's_outermost_heavy_atom_ang": 0.1, "binding_energy_eV": {"r²SCAN": 71.5, "RPBE": 71.43, "PBEsol": 71.42}, "shifts": [{"from": "the substrate's own line", "eV": {"r²SCAN": 0.44, "RPBE": 0.36, "PBEsol": 0.36}, "initial-state_part_in_r²SCAN_eV": 0.37, "final-state_part_in_r²SCAN_eV": 0.07}], "in_r²SCAN": {"bader_charge_without_and_with_the_hole_e": [0.31, 0.29], "correction_for_the_hole's_images_already_included_eV": 0.0}}, {"line": "Pt 4f7/2", "atom": "Pt5", "which_is": "surface Pt bonded to 9 Pt, and to N of the species", "atoms_like_it_with_itself": 1, "bond_lengths_ang": {"Pt": "2.78 to 2.95", "species N": [1.82]}, "height_over_the_clean_face's_outermost_heavy_atom_ang": 0.2, "binding_energy_eV": {"r²SCAN": 72.58, "RPBE": 72.43, "PBEsol": 72.4}, "shifts": [{"from": "the substrate's own line", "eV": {"r²SCAN": 1.51, "RPBE": 1.36, "PBEsol": 1.33}, "initial-state_part_in_r²SCAN_eV": 1.12, "final-state_part_in_r²SCAN_eV": 0.39}], "in_r²SCAN": {"bader_charge_without_and_with_the_hole_e": [0.3, 0.28], "correction_for_the_hole's_images_already_included_eV": 0.0}}], "agreement_of_the_functionals": {"shifts_whose_sign_they_agree_on": 5, "shifts_whose_sign_they_disagree_on": 0, "their_mean_span": "0.24 eV, or 5% of the shifts' mean size"}, "clean_face's_top_atoms'_binding_energies_in_r²SCAN_eV": ["Pt bonded to 9 Pt, 0.0 Å deep: 70.72", "Pt bonded to 12 Pt, 2.3 Å deep: 71.01"], "structure": {"about": "In Å, with z along the outward normal. The atoms with lines are numbered, and the rest of the species and the slab's nearest atoms follow.", "cell_ang": [[11.102, 0.0, 0.0], [-5.551, 9.615, 0.0], [0.0, 0.0, 20.0]], "atoms": ["F1 0.00 0.00 0.00", "N2 1.29 2.49 -0.04", "F3 2.26 1.93 0.71", "Pt4 2.87 4.84 -1.95", "Pt5 1.52 2.36 -1.83", "F 2.81 4.86 0.00", "Pt 0.04 -0.05 -1.95", "Pt 4.24 7.20 -2.04", "Pt 4.21 5.58 -4.28", "Pt 2.90 -0.05 -2.02", "Pt 4.30 2.37 -2.02", "Pt 1.44 7.23 -2.03", "Pt 2.80 3.19 -4.20", "Pt 5.65 4.79 -2.02", "Pt 1.44 0.83 -4.20", "Pt 1.45 5.60 -4.27", "Pt 0.03 4.83 -2.04", "Pt -1.37 2.42 -2.04", "Pt 0.07 3.20 -4.26", "Pt 2.81 9.61 -2.03", "Pt 7.03 7.18 -2.02"]}, "run_times": ["the ground state of a slab in VASP, in PBEsol and then RPBE and then r²SCAN (68 atoms): 1,192 s on 16 vCPUs (AMD EPYC).", "a core hole of a slab in VASP, in PBEsol and then RPBE and then r²SCAN, 5 runs (68 atoms): 1,191 to 2,993 s each on 16 vCPUs (AMD EPYC, Intel Xeon)."]}